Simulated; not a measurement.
{"formula": "Au3GaSn", "space_group": "C2/m", "property": "Mössbauer parameters", "of": {"nucleus": "197Au"}, "method": {"name": "r²SCAN", "program": "dft", "known_error": "Those of linear gold(I) were 11 to 38% too small, and those of square-planar gold(III) up to 1.9 mm/s off, most of all where the measured one is near zero."}, "notes": ["Spin–orbit coupling is left out, which can move the gradients at and beside Au and Sn. In our tests it moved some heavy elements' by next to nothing, and Bi's in Bi₂Se₃ by over half.", "The line was fitted to shifts from −1.47 to +2.45 mm/s, so one outside that range may be further off."], "structure": {"cell": {"a": 13.639, "b": 3.805, "c": 9.119, "beta": 121.45}, "sites": [["Au", "4i", 0.1032, 0, 0.4734], ["Au", "4i", 0.2354, 0, 0.2959], ["Au", "4i", 0.3856, 0, 0.9898], ["Ga", "4i", 0.4131, 0, 0.7267], ["Sn", "4i", 0.1354, 0, 0.8035]], "relaxed_in": "r²SCAN", "starting_structure": "a calculated one from the Alexandria database"}, "values": {"sites": {"Au1": {"isomer_shift_mm_per_s": null, "quadrupole_splitting_mm_per_s": -0.31, "Vzz_1e21_V_per_m2": -2.81, "asymmetry": 0.54, "Vzz_axis": "towards a neighbouring Sn"}, "Au2": {"isomer_shift_mm_per_s": null, "quadrupole_splitting_mm_per_s": -0.9, "Vzz_1e21_V_per_m2": -8.39, "asymmetry": 0.29, "Vzz_axis": "at 52° to its shortest bond (to Ga)"}, "Au3": {"isomer_shift_mm_per_s": null, "quadrupole_splitting_mm_per_s": 1.14, "Vzz_1e21_V_per_m2": 9.89, "asymmetry": 0.75, "Vzz_axis": "along b"}}}, "ground_state": {"method": "r²SCAN", "program": "dft", "energy_above_hull_meV_per_atom": 44, "magnetic_order": "none"}, "notes_on_the_results": {"notes": ["The parameters are for atoms at rest. Velocities are for the γ ray of 77.3 keV. The splitting has the sign of eQVzz, for the ground level's tabulated quadrupole moment Q of +547 mb (Stone, IAEA, INDC(NDS)-0833, 2021). A site's number counts its element's sites in the structure's order.", "At Au1 the isomer shift comes out as +2.68 mm/s.", "At Au2 the isomer shift comes out as +1.90 mm/s.", "At Au3 the isomer shift comes out as +3.17 mm/s.", "By Löwdin's projections in the DFT code, Au1's d orbitals hold 9.64 electrons, and dxy + dx²−y² − (dxz + dyz)/2 − dz² is +0.07, with z along the axis of Vzz; Au2's d orbitals hold 9.68 electrons, and dxy + dx²−y² − (dxz + dyz)/2 − dz² is 0.00, with z along the axis of Vzz; Au3's d orbitals hold 9.62 electrons, and dxy + dx²−y² − (dxz + dyz)/2 − dz² is −0.08, with z along the axis of Vzz. These counts move charge from anions to cations, so they compare only between sites with like neighbours, and to about 0.03 electron. A positive imbalance makes Vzz more positive, but uneven p orbitals, which aren't counted, often outweigh it.", "The isomer shift is against a source in Pt, from the density at the nucleus by a straight line that is fitted to the measured shifts of 12 sites. It misses those by nearly a fifth of their range, so the shift isn't given as a value."]}, "run_times": {"this_property": ["r²SCAN single point with electric field gradients (10 atoms, 1,944 k-points): 58 s on 16 vCPUs (Intel Xeon).", "r²SCAN single point with electric field gradients on a coarser k-mesh as a check (10 atoms, 960 k-points): 22 s on 16 vCPUs (Intel Xeon).", "r²SCAN single point (10 atoms, 432 k-points): 28 s on 16 vCPUs (Intel Xeon).", "Together these used 29 vCPU-minutes."]}}